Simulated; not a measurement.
{"defect": "interstitial O", "place": "5.6 Å into the amorphous SiO₂ from interface 1, amorphous Al₂O₃ under amorphous SiO₂", "stack": "amorphous Al₂O₃ on amorphous SiO₂", "series": ["interstitial O in a stack of amorphous Al₂O₃ on amorphous SiO₂, by its depth at interface 1, amorphous Al₂O₃ under amorphous SiO₂"], "model": "The clean cell has 235 atoms and is 11.0 × 11.0 Å in the plane. It repeats 11 Å of amorphous Al₂O₃ and 13 Å of amorphous SiO₂, with no vacuum. The periodic stack has 11 Å of amorphous Al₂O₃ and 13 Å of amorphous SiO₂, with two abrupt interfaces and no hydrogen. Both glasses were melted and quenched together, with walls to keep their cations from mixing, on the learned potential NEP89, and then annealed on the learned potential PET-MAD, while a restraint kept the layers from polarising along the normal. This one was chosen from 8 that r²SCAN relaxed, by their energies, gaps, built-in fields and odd coordinations. r²SCAN aged it by keeping whichever of 140 local disturbances lowered it, and relaxed its atoms and its period at a fixed area. It is one model of many possible local structures.", "method": "Plane-wave PAW DFT in our DFT code, with waves that fade out about a cutoff of 510 eV and end at 561, the one k-point (¼, ¼, ¼) and 0.01 eV of Gaussian smearing. The meta-GGA r²SCAN and the screened hybrid HSE06 each relaxed all the atoms, at a fixed lattice. The learned potential PET-MAD, which knows no charge, relaxed 74 starts near this site and proposed 19 forms. Rough neutral single points, and then the relaxed states' orbitals, suggested which charges could be stable with the Fermi level between about -0.5 and 7.0 eV on HSE06's scale below. No charge past ±4 was tried, nor past ±2 in a cell that differs from the clean one only by an O atom or an added H. r²SCAN relaxed the likeliest forms, and some that were built by rule, with the charge +1, 0, −1 or −2. In each charge that it held, it also relaxed any new form among the lowest two that another learned potential found from those forms and 32 or more distortions. That search had two rounds, whose starts and forms are counted together, repeats included. The second had more and other distortions, and handed up to twice as many forms to r²SCAN. HSE06 relaxed the lowest of them and further starts, with the charge +2, +1, 0, −1 or −2. Each charge's lowest state was then solved again, in every functional, with a free spin and a search for lower electronic states. A charge counts only if it stays at the defect. Its periodic images are removed by this study's own solution of Komsa and Pasquarello's model, with a Gaussian charge and a fitted dipole between layers of calculated permittivity, lined up at the far atoms. As a check, HSE06 relaxed each state again in a cell of twice the area, without that search. A layer's band edges are calculated apart, in the same functional on a k-mesh, and lined up by the potential at its inner atoms. They are the bulk material's, and lack a thin layer's confinement, though a monolayer's are those of the lone sheet. A crystal's have r²SCAN's shift from spin–orbit coupling, which nothing else has, and a glass's lie in the tails of its bands. No energy has vibrations or temperature.", "known_errors": "Against 10 measured levels of dangling bonds at Si and SiC under SiO₂, HSE06 was 0.58 eV off on average (28% of the gap). That failed our check, as it did no better between like cases than predicting no change. On Si its +1/0 levels were on average 0.31 eV too low (28%), and its 0/−1 levels 0.13 eV too high (12%). On SiC those of a C adatom over a second-layer C, which may not be the measured centre, were 2.01 eV too high (62%). Against 46 measured levels of main-group defects in bulk crystals, placed in the middle of such stacks' channels, HSE06 gave a value for 43, and was 0.13 eV off on average (7% of the gap). That missed our marks, but beat predicting no change between like cases. Against 24 measured levels of transition metals placed likewise, HSE06 was 0.18 eV off on average (13% of the gap). That passed our check. Against 9 measured levels in insulators, which are less surely assigned, HSE06 gave a value for 7, and was 0.54 eV off on average (8% of the insulator's calculated gap), mostly too low. That missed our marks, but beat predicting no change between like cases. Against 36 measured valence offsets at insulators, HSE06 was 0.73 eV off on average (36% of their size), mostly too low. That missed our marks, but beat predicting no change between like cases. HSE06's isotropic hyperfine couplings were a median of 22% from 9 measured ones. That missed our marks, but beat predicting no change between like cases. A 4×4 k-mesh moved r²SCAN's formation energies of seven defects by up to 0.03 eV (about 1%) in a stack on Si that is 12 Å wide, and a Si vacancy's by 0.18 eV (about 5%) in one of 11 Å. The search for forms had one round unless the method says two, and it can miss a lower one, above all in a glass. After one round, a harder search put some charge over 0.1 eV lower in r²SCAN in 18 of 70 random defects, by 0.55 eV on average (19% of those formation energies) and up to 1.3. After two, a third round did so in 8 of 50 others, by 0.47 eV on average (23% of those formation energies) and up to 1.0. A state with fewer than two unpaired electrons had our DFT code's light search for lower electronic states, and its standard one lowered none of 180 such states. In 139 defects, VASP's r²SCAN levels on the same structures differed by 0.02 eV on average (0.8% of the first layer's HSE06 gap).", "notes": ["A cell of twice the area moves HSE06's energy of charge +1 by -0.27 eV, 0 by -0.21 eV and −1 by -0.21 eV, so the values aren't converged to better than that.", "The defect may have further levels in its own layer's wider gap, since a charge whose orbital lies in the bands of amorphous Al₂O₃ can't be kept on it here."], "conventions": "Edges, levels and orbitals count from each functional's own valence edge of amorphous Al₂O₃, where that layer comes nearest to the defect. A formation energy has the Fermi level there, and exchanges atoms with O₂ molecules. Atoms keep their numbers in the clean stack. The near atoms' places count from the defect's centre, with z across the layers. Each is at its periodic image nearest that, so a bond may cross the cell's edge. An IAO charge is an atom's charge in our DFT code's intrinsic atomic orbitals. A distortion includes any shift of whole layers against each other, which so small a cell can exaggerate.", "band_edges_eV": {"HSE06": {"amorphous Al₂O₃": {"valence": 0.0, "conduction": 5.44}, "amorphous SiO₂": {"valence": -0.51, "conduction": 6.96}}, "HISS": {"amorphous Al₂O₃": {"valence": 0.0, "conduction": 6.51}, "amorphous SiO₂": {"valence": -0.53, "conduction": 8.01}}, "TASK": {"amorphous Al₂O₃": {"valence": 0.0, "conduction": 6.12}, "amorphous SiO₂": {"valence": -0.57, "conduction": 7.93}}, "r²SCAN": {"amorphous Al₂O₃": {"valence": 0.0, "conduction": 4.37}, "amorphous SiO₂": {"valence": -0.5, "conduction": 5.86}}}, "lowest held charges as the Fermi level rises through the gap of amorphous Al₂O₃": {"HSE06": ["+1", "0", "−2"], "HISS": ["+1", "0", "−2"], "TASK": ["0", "−2"], "r²SCAN": ["0", "−2"]}, "charge_transition_levels": [{"charges": "+1/0", "eV": {"HSE06": 0.17, "HISS": 0.69, "TASK": -0.56}, "against amorphous Al₂O₃": {"in the gap": ["HSE06", "HISS"], "under the valence edge": ["TASK"]}, "in_HSE06": {"both_charges_can_be_the_lowest": true, "mass_weighted_distortion_angstrom_root_u": 2.5, "from the edges of amorphous Al₂O₃, eV": {"over_valence": 0.17, "under_conduction": 5.27}, "from the edges of amorphous SiO₂, eV": {"over_valence": 0.69, "under_conduction": 6.79}, "at the fixed atoms of charge +1": {"vertical_level_eV": 2.1, "relaxation_energy_eV": 1.93}, "eV in a cell of twice the area": 0.24}}, {"charges": "0/−1", "eV": {"HSE06": 3.79, "HISS": 4.38, "TASK": 3.05, "r²SCAN": 2.75}, "against amorphous Al₂O₃": {"in the gap": ["HSE06", "HISS", "TASK", "r²SCAN"]}, "in_HSE06": {"both_charges_can_be_the_lowest": false, "note": "The two charges differ in their bonds, so the distortion and any relaxation energy include that rebonding, which may have a barrier.", "from the edges of amorphous Al₂O₃, eV": {"over_valence": 3.79, "under_conduction": 1.65}, "from the edges of amorphous SiO₂, eV": {"over_valence": 4.31, "under_conduction": 3.17}, "at the fixed atoms of charge −1": {"vertical_level_eV": 0.47, "relaxation_energy_eV": 3.32}, "eV in a cell of twice the area": 3.79}}, {"charges": "0/−2", "eV": {"HSE06": 3.4, "HISS": 4.05, "TASK": 2.59, "r²SCAN": 2.44}, "against amorphous Al₂O₃": {"in the gap": ["HSE06", "HISS", "TASK", "r²SCAN"]}, "in_HSE06": {"both_charges_can_be_the_lowest": true, "mass_weighted_distortion_angstrom_root_u": 12.8, "note": "The two charges differ in their bonds, so the distortion and any relaxation energy include that rebonding, which may have a barrier.", "from the edges of amorphous Al₂O₃, eV": {"over_valence": 3.4, "under_conduction": 2.04}, "from the edges of amorphous SiO₂, eV": {"over_valence": 3.92, "under_conduction": 3.56}, "eV in a cell of twice the area": 3.47}}, {"charges": "−1/−2", "eV": {"HSE06": 3.01, "HISS": 3.71, "TASK": 2.12, "r²SCAN": 2.12}, "against amorphous Al₂O₃": {"in the gap": ["HSE06", "HISS", "TASK", "r²SCAN"]}, "in_HSE06": {"both_charges_can_be_the_lowest": false, "note": "The two charges differ in their bonds, so the distortion and any relaxation energy include that rebonding, which may have a barrier.", "from the edges of amorphous Al₂O₃, eV": {"over_valence": 3.01, "under_conduction": 2.43}, "from the edges of amorphous SiO₂, eV": {"over_valence": 3.52, "under_conduction": 3.95}, "at the fixed atoms of charge −2": {"vertical_level_eV": 1.11, "relaxation_energy_eV": 1.9}, "eV in a cell of twice the area": 3.15}}], "U = E(q+1) + E(q−1) − 2E(q), in eV, by q": {"0": {"HSE06": 3.62, "HISS": 3.7, "TASK": 3.61}, "−1": {"HSE06": -0.78, "HISS": -0.67, "TASK": -0.92, "r²SCAN": -0.62}}, "charge_states": [{"charge": "+1", "formation_energy_eV": {"HSE06": 0.26, "HISS": -0.3}, "in_HSE06": {"net_spin_moment_mu_B": 1, "atoms": [{"atom": "O236", "bonds_angstrom": {"O105": 1.308, "Si158": 1.831}, "bond_angles_degrees": [107.2], "iao_charge": -0.17}, {"atom": "O105", "bonds_angstrom": {"O236": 1.308, "Si160": 1.819}, "bond_angles_degrees": [114.4], "iao_charge": -0.2, "iao_charge_in_the_clean_stack": -0.92}, {"atom": "Si158", "bonds_angstrom": {"O216": 1.571, "O211": 1.581, "O119": 1.601, "O236": 1.831}, "bond_angles_degrees": [93.4, 104.8, 107.4, 113.8, 116.8, 116.9], "iao_charge": 1.87, "iao_charge_in_the_clean_stack": 1.85}], "new_bonds_angstrom": {"O105–O236": 1.31, "Si158–O236": 1.83}, "broken_bonds_angstrom": {"O105–Si158": 2.55}, "largest_move_of_a_host_atom_angstrom": {"within 5 Å": 0.6, "beyond": 0.36}, "hirshfeld_spins": {"O236": 0.47, "O105": 0.42}, "hyperfine_couplings_MHz": [{"atom": "O236", "isotope": "O-17", "isotropic": -60.5, "principal_values": [-239.8, 27.5, 30.8]}, {"atom": "O105", "isotope": "O-17", "isotropic": -59.9, "principal_values": [-218.5, 17.5, 21.3]}, {"atom": "O119", "isotope": "O-17", "isotropic": -1.3, "principal_values": [-17.0, 6.5, 6.6]}, {"atom": "O117", "isotope": "O-17", "isotropic": -9.3, "principal_values": [-16.0, -6.1, -5.9]}], "localised_orbitals": [{"eV": 0.57, "spin": "down", "filling": 0.0, "share_on_the_near_atoms": 0.99, "largest_shares": {"O236": 0.46, "O105": 0.41}}], "included_correction_for_periodic_images_eV": 0.23, "near_atoms_angstrom": {"O236": [0.02, 0.1, 0.17], "O105": [0.98, 0.85, 0.65], "Si158": [0.14, -1.53, 1.01], "O119": [-0.38, -0.95, 2.41], "O211": [-0.89, -2.5, 0.3], "O216": [1.66, -1.91, 0.92], "Si160": [0.41, 2.16, 1.77], "O88": [-1.04, 1.58, 2.11], "Si157": [-1.25, 0.26, 3.09], "O170": [-0.79, -1.77, -2.83], "O104": [-0.8, 0.92, -3.45], "O117": [1.46, 1.9, 2.92], "O235": [0.47, 3.59, 1.12], "O173": [3.5, -1.26, -0.85], "Si133": [-1.57, -0.52, -3.48], "Si165": [3.06, -2.38, 0.21], "O195": [-3.01, -0.27, -2.79]}}, "change of HSE06's formation energy in a cell of twice the area, eV": -0.27}, {"charge": "0", "formation_energy_eV": {"HSE06": 0.44, "HISS": 0.39, "r²SCAN": 0.37}, "in_HSE06": {"net_spin_moment_mu_B": 0, "atoms": [{"atom": "O236", "bonds_angstrom": {"O105": 1.446, "Si158": 1.672}, "bond_angles_degrees": [106.3], "iao_charge": -0.47}, {"atom": "O105", "bonds_angstrom": {"O236": 1.446, "Si160": 1.668}, "bond_angles_degrees": [115.6], "iao_charge": -0.49, "iao_charge_in_the_clean_stack": -0.92}, {"atom": "Si158", "bonds_angstrom": {"O216": 1.601, "O211": 1.613, "O119": 1.625, "O236": 1.672}, "bond_angles_degrees": [106.6, 107.6, 110.4, 110.5, 110.6, 111.1], "iao_charge": 1.85, "iao_charge_in_the_clean_stack": 1.85}], "new_bonds_angstrom": {"O105–O236": 1.45, "Si158–O236": 1.67}, "broken_bonds_angstrom": {"O105–Si158": 2.5}, "largest_move_of_a_host_atom_angstrom": {"within 5 Å": 0.68, "beyond": 0.31}, "localised_orbitals": [{"eV": -0.13, "spin": "both", "filling": 1.0, "share_on_the_near_atoms": 0.95, "largest_shares": {"O105": 0.45, "O236": 0.34}}, {"eV": -0.01, "spin": "both", "filling": 1.0, "share_on_the_near_atoms": 0.97, "largest_shares": {"O236": 0.47, "O105": 0.33}}, {"eV": 7.09, "spin": "both", "filling": 0.0, "share_on_the_near_atoms": 0.77, "largest_shares": {"O236": 0.28, "O105": 0.27, "Si160": 0.06}}], "included_correction_for_periodic_images_eV": 0.0, "near_atoms_angstrom": {"O236": [0.0, 0.0, 0.0], "O105": [0.99, 0.93, 0.48], "Si158": [0.15, -1.37, 0.95], "Si160": [0.46, 2.0, 1.65], "O119": [-0.31, -0.95, 2.45], "O211": [-0.85, -2.49, 0.34], "O216": [1.66, -1.9, 0.94], "O88": [-1.02, 1.56, 2.1], "Si157": [-1.22, 0.25, 3.06], "O170": [-0.79, -1.76, -2.85], "O104": [-0.79, 0.93, -3.47], "O117": [1.47, 1.82, 2.91], "O235": [0.53, 3.53, 1.16], "Si133": [-1.57, -0.51, -3.46], "O173": [3.51, -1.28, -0.86], "Si165": [3.02, -2.37, 0.23], "O195": [-3.01, -0.25, -2.79]}}, "change of HSE06's formation energy in a cell of twice the area, eV": -0.21, "higher_forms_without_the_electronic_search": {"r²SCAN": [{"eV_higher": 0.35, "net_spin_moment_mu_B": 0, "new_bonds_angstrom": {"Si158–O236": 1.67, "O211–O236": 1.47}, "broken_bonds_angstrom": {"Si158–O211": 2.47}}, {"eV_higher": 0.78, "net_spin_moment_mu_B": 0, "new_bonds_angstrom": {"Si146–O236": 1.66, "O211–O236": 1.45}, "broken_bonds_angstrom": {"Si146–O211": 2.69}}, {"eV_higher": 1.06, "net_spin_moment_mu_B": 0, "new_bonds_angstrom": {"Al3–O74": 2.09, "O105–O117": 1.46, "Si158–O236": 1.68, "Si160–O236": 1.66}, "broken_bonds_angstrom": {"Al37–O197": 2.94, "O105–Si158": 3.56, "O117–Si160": 2.55}}, {"eV_higher": 1.67, "net_spin_moment_mu_B": 2, "new_bonds_angstrom": {"Si158–O236": 1.69}, "broken_bonds_angstrom": {"O105–Si158": 2.98}}]}}, {"charge": "−1", "formation_energy_eV": {"HSE06": 4.23, "HISS": 4.77, "r²SCAN": 3.12}, "in_HSE06": {"net_spin_moment_mu_B": 1, "atoms": [{"atom": "O236", "bonds_angstrom": {"Si158": 1.66}, "iao_charge": -0.56}], "new_bonds_angstrom": {"Si158–O236": 1.66}, "largest_move_of_a_host_atom_angstrom": {"within 5 Å": 0.39, "beyond": 0.18}, "hirshfeld_spins": {"O236": 0.83}, "hyperfine_couplings_MHz": [{"atom": "O236", "isotope": "O-17", "isotropic": -47.1, "principal_values": [-320.5, 88.3, 91.0]}, {"atom": "O105", "isotope": "O-17", "isotropic": -40.0, "principal_values": [-72.2, -24.0, -23.7]}, {"atom": "Si158", "isotope": "Si-29", "isotropic": 43.6, "principal_values": [41.7, 44.2, 44.9]}, {"atom": "O211", "isotope": "O-17", "isotropic": -25.4, "principal_values": [-43.8, -16.3, -16.1]}], "localised_orbitals": [{"eV": 1.06, "spin": "up", "filling": 1.0, "share_on_the_near_atoms": 0.91, "largest_shares": {"O211": 0.46, "O236": 0.16, "O216": 0.1, "O119": 0.08}}, {"eV": 1.29, "spin": "down", "filling": 1.0, "share_on_the_near_atoms": 0.92, "largest_shares": {"O105": 0.4, "O211": 0.21, "O236": 0.13}}, {"eV": 1.44, "spin": "up", "filling": 1.0, "share_on_the_near_atoms": 0.92, "largest_shares": {"O105": 0.39, "O211": 0.18, "O236": 0.17, "O216": 0.09}}, {"eV": 1.46, "spin": "down", "filling": 1.0, "share_on_the_near_atoms": 0.98, "largest_shares": {"O236": 0.7}}, {"eV": 5.92, "spin": "down", "filling": 0.0, "share_on_the_near_atoms": 0.98, "largest_shares": {"O236": 0.79}}], "included_correction_for_periodic_images_eV": 0.23, "near_atoms_angstrom": {"O236": [-0.75, -0.42, -0.49], "O105": [0.86, 0.61, 0.74], "Si158": [0.13, -1.05, 0.77], "O216": [1.63, -1.75, 0.76], "Si160": [0.49, 1.84, 1.67], "O119": [-0.45, -0.9, 2.34], "O211": [-0.69, -2.57, 0.47], "O88": [-1.04, 1.65, 2.24], "Si157": [-1.27, 0.27, 3.06], "O170": [-0.75, -1.78, -2.91], "O235": [0.65, 3.33, 1.04], "O104": [-0.74, 0.95, -3.48], "Si133": [-1.52, -0.5, -3.43], "Si165": [2.97, -2.34, 0.18], "O117": [1.46, 1.81, 3.0], "O173": [3.6, -1.36, -0.95], "O195": [-2.97, -0.21, -2.79]}}, "change of HSE06's formation energy in a cell of twice the area, eV": -0.21}, {"charge": "−2", "formation_energy_eV": {"HSE06": 7.24, "HISS": 8.48, "r²SCAN": 5.24}, "in_HSE06": {"net_spin_moment_mu_B": 0, "atoms": [{"atom": "O236", "bonds_angstrom": {"Si133": 1.617, "Si158": 1.682}, "bond_angles_degrees": [147.8], "iao_charge": -0.93}, {"atom": "Al39", "bonds_angstrom": {"O196": 1.71, "O206": 1.721, "O94": 1.767, "O122": 1.785}, "bond_angles_degrees": [89.0, 99.0, 112.9, 117.5, 118.0, 121.7], "iao_charge": 1.32, "iao_charge_in_the_clean_stack": 1.32}, {"atom": "O213", "bonds_angstrom": {"Al31": 1.69, "Al50": 1.736}, "bond_angles_degrees": [164.4], "iao_charge": -0.94, "iao_charge_in_the_clean_stack": -0.9}, {"atom": "Si133", "bonds_angstrom": {"O170": 1.611, "O236": 1.617, "O195": 1.646, "O104": 1.667}, "bond_angles_degrees": [100.8, 102.5, 105.6, 109.4, 115.3, 122.5], "iao_charge": 1.83, "iao_charge_in_the_clean_stack": 1.84}, {"atom": "O206", "bonds_angstrom": {"Al39": 1.721, "Al6": 1.722}, "bond_angles_degrees": [97.4], "iao_charge": -0.99, "iao_charge_in_the_clean_stack": -0.91}], "new_bonds_angstrom": {"Si133–O236": 1.62, "Si158–O236": 1.68}, "broken_bonds_angstrom": {"Al39–O213": 2.71, "Si133–O206": 2.46}, "largest_move_of_a_host_atom_angstrom": {"within 5 Å": 1.03, "beyond": 0.69}, "localised_orbitals": [{"eV": 1.48, "spin": "both", "filling": 1.0, "share_on_the_near_atoms": 0.85, "largest_shares": {"O211": 0.44, "O216": 0.15, "O119": 0.1, "O105": 0.07}}, {"eV": 1.5, "spin": "both", "filling": 1.0, "share_on_the_near_atoms": 0.83, "largest_shares": {"O206": 0.62}}, {"eV": 1.74, "spin": "both", "filling": 1.0, "share_on_the_near_atoms": 0.77, "largest_shares": {"O206": 0.38, "O94": 0.15, "O170": 0.1, "O211": 0.09}}, {"eV": 1.9, "spin": "both", "filling": 1.0, "share_on_the_near_atoms": 0.88, "largest_shares": {"O236": 0.27, "O105": 0.2, "O170": 0.11, "O211": 0.11}}], "included_correction_for_periodic_images_eV": 0.58, "near_atoms_angstrom": {"Si158": [-0.03, -0.87, 0.38], "O105": [0.72, 0.74, 0.67], "O236": [-0.77, -0.2, -0.97], "O119": [-0.86, -0.8, 1.85], "O216": [1.51, -1.57, 0.5], "O211": [-0.74, -2.44, 0.09], "Si160": [0.43, 1.97, 1.6], "Si133": [-1.22, -0.37, -2.51], "O88": [-1.03, 1.77, 2.34], "Si157": [-1.32, 0.28, 2.92], "O170": [-0.68, -1.86, -2.82], "O104": [-0.63, 0.98, -3.3], "O235": [0.48, 3.46, 0.97], "Si165": [2.9, -2.23, 0.12], "O117": [1.54, 2.0, 2.82], "O195": [-2.85, -0.18, -2.64], "O173": [3.65, -1.34, -1.01], "O206": [-1.59, -0.89, -4.89], "Al6": [-0.88, -0.21, -6.3], "Al39": [-3.2, -1.0, -5.49], "O122": [-4.4, 0.15, -4.85], "O196": [-3.97, -2.46, -5.04], "O94": [-2.58, -0.74, -7.12], "Al50": [5.07, 0.45, -6.18], "O213": [-5.34, -0.87, -7.14], "Al31": [-5.16, -2.35, -7.94]}}, "change of HSE06's formation energy in a cell of twice the area, eV": -0.07}], "to_add_to_HSE06's_formation_energies_eV": {"with O from amorphous SiO₂ that is in equilibrium with the element Si": 4.29}, "charges_tried_and_not_held": {"HSE06": {"+2": "a hole lay in the stack's own filled states, wholly or in part"}, "r²SCAN": {"+1": "a hole lay in the stack's own filled states, wholly or in part"}}, "agreement_of_the_functionals": {"formation_energies_of_one_sign": "3 of 4"}, "run_times": ["r²SCAN relaxation in our DFT code (235 atoms): 40 s on 16 vCPUs (AMD EPYC).", "search of the defect's forms with the learned potential PET-MAD, 2 runs (236 atoms): 457 to 655 s each on 16 vCPUs (AMD EPYC).", "r²SCAN single point with a search for lower states in our DFT code (235 atoms): 67 s on 16 vCPUs (AMD EPYC).", "r²SCAN rough single points on the proposed forms in our DFT code, 6 runs (236 atoms): 27 to 101 s each on 16 vCPUs (AMD EPYC 9755, Intel Xeon 6975P-C).", "r²SCAN relaxation in our DFT code, 17 runs (235 to 236 atoms): 10 to 22 s each on one H100.", "relaxations with a learned potential, and not DFT, 6 runs (236 atoms): 10 to 21 s each on one shared H100.", "r²SCAN single point with a search for lower states in our DFT code, 3 runs (236 atoms): 10 to 12 s each on one H100.", "HSE06 relaxation in our DFT code, 2 runs (235 to 470 atoms): 16 to 18 s each on one H200.", "HSE06 single point with a search for lower states in our DFT code (235 atoms): 25 s on one H200.", "HSE06 relaxation in our DFT code, 9 runs (236 to 471 atoms): 13 to 87 s each on one H100.", "HSE06 single point with a search for lower states in our DFT code, 9 runs (236 atoms): 24 to 221 s each on one H100.", "HISS single point with a search for lower states in our DFT code, 3 runs (236 atoms): 39 to 47 s each on one H100.", "HISS single point with a search for lower states in our DFT code (235 atoms): 36 s on one H200.", "HISS single point with a search for lower states in our DFT code (236 atoms): 1,189 s on 16 vCPUs (Intel Xeon 6975P-C).", "TASK single point with a search for lower states in our DFT code, 4 runs (236 atoms): 10 to 16 s each on one H100.", "TASK single point with a search for lower states in our DFT code (235 atoms): 71 s on 16 vCPUs (AMD EPYC)."]}